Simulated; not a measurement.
{"formula": "HfO2", "space_group": "Pca2_1", "property": "point defect", "of": {"defect": "Mo on Hf's site"}, "method": {"name": "DD-RSH-CAM supercell at one k-point, with the atoms relaxed from where r²SCAN left them after a search in PBEsol, and corrected for its size, with r²SCAN's changes of energy in a larger supercell of 192 atoms", "program": "VASP 6.6.1, with our DFT code for the band gap and the permittivities, and pydefect 0.10.1 for the correction", "known_error": "Only four levels of V to Ni in semiconductors were checked, which were 0.5 eV from measured ones on average and up to 1.2; those tests had no larger supercell, no relaxation in the hybrid and no 4d or 5d guest. This method failed a later check on impurities of many sorts, though it would have passed without the cases in Ge. It missed 6 of 24 measured levels, and we allowed at most a fifth. With each missed one put at a band edge, it was off by 19% of the gap on average, and a guess of mid-gap by 28%. That leaves out 82 more, which it hadn't settled or hadn't been run for. Of the 17 in hosts other than Ge it missed 3, and was off by 14%, against that guess's 25%."}, "notes": ["Charges from +2 to −4 were calculated, in a supercell of 96 atoms whose images lie 10.5 Å apart. There, at one mean-value k-point, away from Γ, VASP relaxed 61 defect structures with PBEsol, and then, with r²SCAN, the best at each charge that the defect held. A relaxation stops, often at its first step in the second functional, once it is predicted to gain under 4 meV more in the first or 8 meV in the second, and that gain is counted. One that runs out of steps may have up to 50 meV left. The size correction (after Kumagai and Oba) uses a static permittivity of 19 to 24 by axis.", "Where Mo has a partly filled d or f shell, its levels are less sure, since its starting structures and spins come from semilocal functionals, and a hybrid too can misplace such a shell.", "Each charge's spin was chosen at a k-point that splits degenerate levels, and in PBEsol unless another came close there, so a higher one may be the true one. Only the nearest neighbours are listed, so longer bonds may be left out.", "The remaining notes are on the crystal's structure and ground state.", "The gap in r²SCAN is typically 20 to 30% too narrow, by our tests."], "caution": "Some of these results are doubtful; see the notes after them.", "structure": {"cell": {"a": 5.247, "b": 5.031, "c": 5.06}, "sites": [["Hf", "4a", 0.0325, 0.233, 0], ["O", "4a", 0.133, 0.43, 0.3602], ["O", "4a", 0.2321, 0.9611, 0.7499]], "relaxed_in": "r²SCAN", "starting_structure": "a calculated one from the Materials Project"}, "values": {"host_band_gap_eV": 7.19, "stable_charges": [2, 1, 0, -1, -2, -4], "further_charges_may_be_stable": true, "transition_levels": [{"charges": "+2/+1", "above_valence_band_eV": 2.64, "below_conduction_band_eV": 4.55}, {"charges": "+1/0", "above_valence_band_eV": 2.85, "below_conduction_band_eV": 4.33}, {"charges": "0/-1", "above_valence_band_eV": 4.21, "below_conduction_band_eV": 2.98}, {"charges": "-1/-2", "above_valence_band_eV": 6.14, "below_conduction_band_eV": 1.05}, {"charges": "-2/-4", "above_valence_band_eV": 6.22, "below_conduction_band_eV": 0.97}], "capture_of_a_carrier": {"charge_before": -1, "captures": "hole", "zero_phonon_line_eV": 4.21, "relaxation_energy_eV": 1.32, "mean_phonon_energy_meV": 64, "huang_rhys_factor": 20.7, "classical_barrier_to_nonradiative_capture_eV": 1.58, "emission_peak_if_radiative_eV": 2.89, "emission_width_at_300_K_eV": 0.75}}, "ground_state": {"method": "r²SCAN", "program": "our DFT code", "energy_above_hull_meV_per_atom": 20, "magnetic_order": "none"}, "notes_on_the_results": {"notes": ["VASP then relaxed the perfect cell and seven of the defect's structures in DD-RSH-CAM, on the same lattice. The perfect cell's atoms moved by up to 0.05 Å, which gained 0.15 eV, and the defect's structures were given the same moves beforehand. The valence-band top is the perfect cell's highest level, moved by r²SCAN's step from its k-point to the true top. The gap of 7.19 eV is DD-RSH-CAM's by our DFT code on r²SCAN's structure, plus the 0.07 eV by which relaxing widened it at the cell's k-point. These values leave out spin–orbit coupling, which narrows the ground state's gap by 0.05 eV. DD-RSH-CAM's share of exact exchange falls from 100% at short range to 21% at long range, which is the inverse of the crystal's electronic permittivity, and is half way between at 0.3 Å. Where a band edge is made of d levels whose shell isn't full, DD-RSH-CAM's gap can be far too wide: by 1 to 3 eV in the monoxides from MnO to NiO (Liu et al., 2020, J. Phys.: Condens. Matter 32, 015502). In our tests it is 0.7 eV too wide in TiO₂, whose shell is empty, and in LiCoO₂, whose cobalt has no moment, it is 6.5 eV where HSE06 gives 4.2.", "With r²SCAN, VASP also relaxed the states that are stable or nearly so in a larger supercell, of 192 atoms whose images lie 14.3 Å apart, and corrected them likewise. That changed their energies by +0.03 eV at +2, −0.01 eV at +1, 0.00 eV at 0, 0.00 eV at −1, +0.04 eV at −2, +0.08 eV at −3 and +0.06 eV at −4. DD-RSH-CAM wasn't run in that cell, and its energies at those charges are given the same changes.", "As the Fermi level rises through the gap, the defect's charge goes from +2 to +1, then 0, then −1, then −2, then −4. (+2/+1) lies 2.64 eV above the valence-band top and 4.55 eV below the conduction-band bottom. (+1/0) lies 2.85 eV above the valence-band top and 4.33 eV below the conduction-band bottom. (0/−1) lies 4.21 eV above the valence-band top and 2.98 eV below the conduction-band bottom. (−1/−2) lies 6.14 eV above the valence-band top and 1.05 eV below the conduction-band bottom. (−2/−4) lies 6.22 eV above the valence-band top and 0.97 eV below the conduction-band bottom. It takes more than one electron at once, but there the charge −3 lies 0.08 eV higher, so near that a negative U isn't shown.", "Counting from the valence-band top, the study from r²SCAN's energies, in HSE06's gap of 6.1 eV, has (+2/+1) at 2.31 eV; (+1/0) at 2.60 eV; (0/−1) at 3.89 eV; (−1/−2) at 5.15 eV; (−2/−3) at 5.26 eV; (−3/−4) at 5.41 eV. That puts (+2/+1) 3.78 eV, (+1/0) 3.48 eV, (0/−1) 2.19 eV, (−1/−2) 0.93 eV, (−2/−3) 0.82 eV and (−3/−4) 0.67 eV below HSE06's conduction-band bottom.", "At a charge of +2, it has 7 O at 1.75 to 2.31 Å, where Hf had 7 O at 2.03 to 2.29 Å. At a charge of +1, with one unpaired electron and 89% of the atoms' spin on one Mo, it has 7 O at 1.89 to 2.29 Å, where Hf had 7 O at 2.03 to 2.29 Å. At a charge of 0, with two unpaired electrons and 94% of the atoms' spin on one Mo, it has 7 O at 2.03 to 2.34 Å, where Hf had 7 O at 2.03 to 2.29 Å. At a charge of −1, with three unpaired electrons and 94% of the atoms' spin on one Mo, it has 6 O at 2.06 to 2.28 Å, where Hf had 7 O at 2.03 to 2.29 Å (of which 1 O is now 2.77 Å away). At a charge of −2, with two unpaired electrons and 89% of the atoms' spin on one Mo, it has 6 O at 2.08 to 2.25 Å, where Hf had 7 O at 2.03 to 2.29 Å (of which 1 O is now 3.00 Å away), and lies 0.4 Å off the site.", "The defect's own relaxation in DD-RSH-CAM gained 0.11 eV at +2, 0.03 eV at +1, 0.01 eV at 0, 0.02 eV at −1, 0.04 eV at −2, 0.08 eV at −3 and 0.09 eV at −4.", "At a charge of −1 the defect can capture a hole from the valence-band top, which frees 4.21 eV. The atoms then move, by 3.1 amu^½ Å in mass-weighted distance, and give 1.32 eV to phonons, so the emission peaks at 2.89 eV. Of that relaxation, 0.33 eV is the correction for the cell's size, mostly for the ions' polarisation beyond it. The motion and its forces are only those within the cell. By the forces that set off that motion, the phonons' mean energy is 64 meV, and so the Huang–Rhys factor is 21. That makes the band 0.69 eV wide at half its height in the cold, and 0.75 eV at 300 K. The two states' parabolas cross 1.6 eV up, which is the classical barrier to capture without light. Any error in DD-RSH-CAM's gap passes into these energies. Stiff modes rule the phonons' mean energy, so the Huang–Rhys factor is a lower bound. This isn't the light of a transition within Mo's own d or f shells, which wasn't calculated. This hybrid's light wasn't checked against measurement.", "The charge +1 is stable by only 0.10 eV, which is within this method's error, so it may not be stable at all.", "The functionals r²SCAN, HSE06 and DD-RSH-CAM agree that this defect can turn positive (a donor level) or negative (an acceptor level), but not on its charges: in r²SCAN and HSE06 it is stable at a charge of +2, +1, 0, −1, −2, −3 and −4; in DD-RSH-CAM at +2, +1, 0, −1, −2 and −4. A level counts here however deep it is, and needn't dope the crystal. Further charges may be stable in DD-RSH-CAM. Of the levels that can be compared, (0/−1) differs most: r²SCAN, HSE06 and DD-RSH-CAM put it 64%, 63% and 59% of the way up their gaps, and differ by 5% of the gap. These results aren't independent: each hybrid starts from r²SCAN's structures and spins and tries no other charge, and r²SCAN takes HSE06's band edges.", "Across a series of dopants on Hf's site in this crystal, r²SCAN, HSE06 and DD-RSH-CAM mostly agree on the trend of the levels that all three give as values. Among 10 dopants, 29 pairs of those levels have the same charges and lie at least 5% of the gap apart in some functional, and all three put 26 of these pairs in the same order. That leaves out any level that one of them doesn't settle, on which they may agree less. On whether a dopant can turn positive, negative, both or neither anywhere in the gap, they agree for 10 of the 10 whose stable charges all three give.", "The remaining notes are on the crystal's structure and ground state.", "The crystal lies 20 meV per atom above another structure of this formula, a measured one (COD 1528988) in space group P2_1/c."]}, "run_times": {"this_property": ["Our DFT code, r²SCAN DFPT permittivity and Born charges with their ground state (12 atoms, 96 k-points, further k-points of its own for the field's response): 10 s on 16 vCPUs (AMD EPYC).", "Our DFT code, RPA@r²SCAN dielectric matrix at one q-point with its ground state (12 atoms, 4 k-points, 1,199 empty bands, 150 eV screening cutoff): 20 s on 16 vCPUs (AMD EPYC).", "Our DFT code, DD-RSH-CAM single point (12 atoms, 36 k-points): 30 s on 16 vCPUs (AMD EPYC).", "Our DFT code, DD-RSH-CAM's screened stand-in single point with band energies (12 atoms, 36 k-points, bands at 10 k-points): 87 s on 16 vCPUs (AMD EPYC).", "Our DFT code, r²SCAN single point (12 atoms, 96 k-points): 13 s on 4 vCPUs (AMD EPYC).", "Our DFT code, HSE06 single point with band energies (12 atoms, 36 k-points, bands at 10 k-points): 60 s on 16 vCPUs (AMD EPYC).", "Our DFT code, r²SCAN single point with band energies (12 atoms, 128 k-points, bands at 4 k-points): 17 s on 4 vCPUs (AMD EPYC).", "Our DFT code, r²SCAN DFPT Γ-point phonons, permittivity and Born charges with their ground state (12 atoms, 96 k-points, further k-points of its own for the field's response): 32 s on 16 vCPUs (AMD EPYC).", "pydefect, finite-size charge corrections, 64 runs: 2 to 3 s each on 4 vCPUs, summing to 2.5 min.", "Its runs, timed or not, include those on the perfect crystal, and the semilocal search for the defect's structures."]}}